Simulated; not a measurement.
{"material": "amorphous SiO₂/largely crystalline HfO₂ with an oxide layer of 50% La and 50% Pm", "family": "dipole layers between amorphous silica and largely crystalline hafnia", "design": {"dopant": "La", "codopant": "Pm", "share": 50}, "added_cations_1e14_per_cm2": {"La": 3.63, "Pm": 3.63}, "method": "Learned potentials made this structure. NEP89 quenched the two films, and PET-MAD relaxed them, and then, with every mass set to 25 u, melted the middle of the stack at 5000 K, held it at 3200 K for 4.5 ps, cooled it to 1400 K in 9 ps and then to 100 K, and relaxed it. r²SCAN in our DFT code at 500 eV (PAW, Γ point, dipole correction) then relaxed it for up to 12 steps, towards 0.12 eV/Å. Atoms tagged 0 stayed where the potentials put them, and those tagged 2 moved as one body. The undoped stacks' and crystalline oxides' values were calculated beforehand in our DFT code, with the same PAW files. A threshold shift is the vacuum step of a blank, which is the same stack with a layer of HfO₂, less this stack's. The learned potential is poor for open 4f shells, so it melted La in place of Pm, and only the DFT relaxation tells the two apart. There Pm is trivalent, with its 4f electrons held in the core, so their levels are left out of the gap.", "check_against_measurements": "This method missed its check: for six elements, differences between mean shifts were 0.32 V off, where 0.25 was allowed and predicting no change gives 0.44. That supports a large change's direction, and not its size. The other quantities are unchecked. No measured shift was compared for Pm.", "limits": "There is no silicon channel, gate metal or fixed charge, and the layer was put at the interface by hand. The potentials have no explicit long-range electrostatics. PET-MAD's energies favour large dipoles more than r²SCAN's do, so it probably exaggerates differences between layers. The slab's free faces can set its gap. The melt's height is fixed by an assumed volume for each oxide, which the added thickness mostly repeats.", "note": "This is one small glass. Its step scatters from glass to glass by 0.6 to 1.2 V, depending on the layer, so only the mean of many is a prediction. A state's shares are as our DFT code divides it among the atoms, and another division would give other shares.", "caution": "Some of these results are doubtful; see the notes after them.", "zero_of_the_shifts": "The blank only adds HfO₂ to HfO₂, which should shift nothing, yet its vacuum step lies 0.26 ± 0.05 V from that of the stack with no layer, for an unknown cause. So the zero of these shifts is unsure by about that much, and those from the blank were mostly more negative than the measured ones.", "threshold_shift_of_all_cells_V": {"mean": -0.675, "standard_error": 0.064, "cells": 128, "mean_from_the_stack_with_no_layer": -0.411}, "r2SCAN": {"vacuum_step_hafnia_less_silica_eV": -1.276, "slab_gap_eV": 4.068, "highest_filled_state_shares": {"O": 0.93, "Si": 0.0, "Hf": 0.02, "La": 0.03, "Pm": 0.02}, "lowest_empty_state_shares": {"O": 0.4, "Si": 0.0, "Hf": 0.59, "La": 0.0, "Pm": 0.0}, "threshold_shift_V": -0.62, "largest_force_left_eV_per_angstrom": 0.109, "dopants": {"La": {"effective_coordination_number": 4.65, "oxygen_bond_angstrom": 2.386, "share_of_its_oxygens_on_Si": 0.67, "share_of_its_oxygens_on_Hf": 0.39}, "Pm": {"effective_coordination_number": 5.65, "oxygen_bond_angstrom": 2.364, "share_of_its_oxygens_on_Si": 0.48, "share_of_its_oxygens_on_Hf": 0.61}}, "Si_O_Si_bridges": 39, "oxygens_on_one_Si": 19, "O_O_bonds": 0}, "structure_from_the_learned_potentials": {"cell_angstrom": [10.5, 10.5, 30.0], "elements": "O O O O Si Si O Si Si Si Si O O Si O O O O Si O O O Si O O O Si Si O Si Si Si Si O O O O Si O O O Si O Si O O O O Si O O O O O O Si Si O Si O O O O O Si O O O O Si O O Hf O O O O O O O O O O O O O O Hf O Hf O Hf O O Hf O O O O O Hf Hf O Hf O O O O O Hf O Hf Hf Hf O Hf O Hf O Hf O O O O O O Hf Hf Hf O Hf O O O Hf Hf Hf O O O O Hf Hf O O La O Pm O La O Pm O O La O O Pm O O La O Pm O", "tags": "11100110101111110100100100100100010101110111101110000011010011101010010111211112112221122211221212112121222222211222121212121112221211212112111211111111111111111111", "positions_angstrom": [[1.993, 3.685, 11.152], [9.009, 7.501, 12.253], [9.116, 4.99, 12.527], [1.158, 9.436, 7.543], [10.282, 9.322, 8.349], [5.255, 8.993, 13.992], [3.948, 2.07, 12.346], [3.871, 9.848, 6.857], [3.078, 3.518, 12.374], [7.702, 5.45, 6.808], [3.87, 0.159, 9.739], [1.484, 9.207, 12.3], [0.657, 6.025, 11.144], [7.638, 8.376, 12.348], [1.741, 8.537, 14.85], [0.151, 0.893, 11.737], [6.388, 6.367, 6.609], [4.207, 4.661, 12.38], [8.786, 3.986, 9.201], [4.925, 8.612, 6.687], [10.332, 4.221, 9.572], [4.45, 1.598, 9.178], [5.206, 7.167, 7.37], [6.12, 0.7, 19.006], [5.641, 7.363, 8.935], [8.546, 9.056, 5.769], [0.712, 7.273, 15.146], [4.771, 2.083, 7.665], [7.656, 3.997, 6.074], [1.223, 4.764, 10.214], [1.164, 9.407, 5.931], [3.706, 4.853, 8.265], [9.131, 0.048, 6.172], [4.826, 4.782, 9.427], [3.899, 6.18, 7.33], [7.835, 3.515, 10.412], [9.299, 10.493, 7.802], [8.676, 3.807, 13.591], [4.895, 8.834, 15.548], [6.657, 7.726, 11.162], [9.624, 7.906, 7.888], [1.078, 10.262, 11.105], [0.46, 6.573, 13.696], [7.378, 5.857, 19.344], [4.912, 9.65, 10.482], [0.422, 7.996, 5.523], [2.49, 0.344, 10.557], [3.896, 8.506, 13.2], [6.146, 8.686, 9.885], [3.931, 3.467, 7.433], [6.352, 2.299, 7.533], [4.395, 0.877, 6.622], [0.125, 0.099, 5.465], [2.744, 9.601, 5.672], [9.762, 3.797, 14.814], [4.204, 1.235, 13.708], [9.46, 7.758, 6.253], [2.821, 0.306, 14.024], [7.792, 2.586, 6.879], [8.871, 6.288, 6.032], [2.182, 3.362, 13.721], [0.664, 4.403, 18.683], [7.28, 9.692, 9.448], [8.246, 1.367, 5.89], [2.487, 9.221, 13.575], [8.867, 2.793, 8.091], [7.838, 3.301, 16.893], [2.251, 5.004, 8.964], [7.91, 5.144, 8.414], [10.086, 6.28, 12.375], [3.472, 9.816, 8.445], [0.122, 9.557, 9.929], [2.038, 2.575, 18.762], [0.75, 7.387, 18.811], [1.491, 9.497, 24.532], [7.603, 6.17, 17.724], [0.464, 9.603, 20.372], [8.756, 2.352, 12.904], [6.115, 4.817, 19.518], [6.734, 5.999, 24.535], [3.182, 9.459, 20.789], [4.8, 9.123, 18.525], [1.806, 7.747, 22.715], [9.549, 9.502, 24.482], [9.545, 6.006, 24.489], [0.486, 2.288, 20.083], [9.215, 0.242, 15.304], [5.586, 0.749, 24.103], [4.336, 4.256, 22.522], [8.178, 6.002, 23.013], [6.379, 7.316, 19.556], [4.504, 7.936, 20.358], [4.336, 0.749, 22.517], [7.062, 4.251, 22.719], [6.174, 3.542, 15.81], [7.06, 0.75, 22.719], [3.417, 5.98, 20.89], [4.292, 6.009, 24.48], [8.38, 6.163, 20.68], [3.237, 4.219, 18.823], [5.59, 4.251, 24.106], [4.57, 0.687, 20.392], [7.06, 7.751, 22.721], [4.496, 4.059, 20.458], [1.809, 0.749, 22.715], [9.588, 0.751, 22.529], [9.548, 2.5, 24.484], [6.735, 9.501, 24.535], [1.806, 4.253, 22.709], [2.924, 9.498, 22.999], [4.293, 9.502, 24.472], [9.702, 0.697, 20.401], [9.204, 9.497, 16.81], [0.343, 0.749, 24.11], [9.587, 4.253, 22.53], [5.586, 7.75, 24.107], [3.283, 0.949, 18.709], [0.344, 4.25, 24.11], [8.51, 0.88, 18.808], [0.341, 7.748, 24.113], [3.441, 7.12, 18.653], [1.49, 5.996, 24.533], [8.426, 9.532, 20.926], [1.491, 2.503, 24.526], [5.567, 2.589, 17.509], [3.166, 2.482, 20.839], [7.178, 2.549, 18.892], [2.926, 6.001, 23.002], [8.176, 9.501, 23.011], [4.293, 2.502, 24.471], [9.936, 4.118, 20.444], [6.734, 2.5, 24.53], [8.862, 8.414, 18.747], [5.736, 9.521, 20.882], [8.178, 2.5, 23.009], [9.93, 7.843, 20.346], [2.925, 2.502, 22.997], [5.718, 2.484, 20.499], [8.509, 2.507, 20.889], [9.588, 7.748, 22.529], [0.52, 5.891, 20.825], [1.949, 5.891, 19.356], [7.102, 9.402, 19.287], [4.335, 7.749, 22.519], [8.508, 4.334, 19.087], [2.774, 4.279, 15.702], [5.386, 0.102, 13.64], [2.033, 9.308, 18.503], [1.343, 6.115, 16.087], [6.062, 5.122, 11.126], [0.337, 10.286, 17.551], [9.505, 4.983, 16.912], [5.029, 5.096, 16.056], [4.673, 2.193, 14.959], [0.075, 1.529, 14.231], [9.85, 7.78, 15.86], [7.957, 9.913, 12.225], [8.418, 0.997, 10.797], [7.124, 9.435, 17.171], [7.171, 4.15, 14.11], [5.501, 7.198, 17.133], [1.77, 2.619, 16.818], [5.111, 0.361, 16.937], [6.616, 8.161, 13.642]]}, "structure_after_r2SCAN": {"cell_angstrom": [10.5, 10.5, 30.0], "elements": "O O O O Si Si O Si Si Si Si O O Si O O O O Si O O O Si O O O Si Si O Si Si Si Si O O O O Si O O O Si O Si O O O O Si O O O O O O Si Si O Si O O O O O Si O O O O Si O O Hf O O O O O O O O O O O O O O Hf O Hf O Hf O O Hf O O O O O Hf Hf O Hf O O O O O Hf O Hf Hf Hf O Hf O Hf O Hf O O O O O O Hf Hf Hf O Hf O O O Hf Hf Hf O O O O Hf Hf O O La O Pm O La O Pm O O La O O Pm O O La O Pm O", "tags": "11100110101111110100100100100100010101110111101110000011010011101010010111211112112221122211221212112121222222211222121212121112221211212112111211111111111111111111", "positions_angstrom": [[1.977, 3.59, 11.045], [9.126, 7.471, 12.243], [9.191, 4.945, 12.336], [1.158, 9.436, 7.543], [10.282, 9.322, 8.349], [5.304, 8.898, 13.747], [3.982, 1.949, 12.119], [3.871, 9.848, 6.857], [3.064, 3.352, 12.233], [7.702, 5.45, 6.808], [3.914, 0.136, 9.736], [1.507, 9.003, 12.195], [0.76, 6.03, 11.092], [7.748, 8.329, 12.279], [1.881, 8.37, 14.744], [0.235, 0.788, 11.762], [6.388, 6.367, 6.609], [4.142, 4.529, 12.421], [8.786, 3.986, 9.201], [4.925, 8.612, 6.687], [10.321, 4.24, 9.563], [4.45, 1.598, 9.178], [5.206, 7.167, 7.37], [6.196, 0.585, 18.686], [5.641, 7.363, 8.935], [8.546, 9.056, 5.769], [0.779, 7.178, 15.06], [4.771, 2.083, 7.665], [7.656, 3.997, 6.074], [1.231, 4.739, 10.178], [1.164, 9.407, 5.931], [3.706, 4.853, 8.265], [9.131, 0.048, 6.172], [4.811, 4.776, 9.441], [3.899, 6.18, 7.33], [7.838, 3.457, 10.393], [9.299, 10.493, 7.802], [8.728, 3.744, 13.361], [4.871, 8.851, 15.292], [6.771, 7.686, 11.094], [9.624, 7.906, 7.888], [1.126, 10.157, 11.09], [0.554, 6.4, 13.644], [7.376, 5.756, 18.961], [4.977, 9.63, 10.448], [0.422, 7.996, 5.523], [2.531, 0.254, 10.566], [3.959, 8.309, 12.992], [6.216, 8.673, 9.853], [3.931, 3.467, 7.433], [6.352, 2.299, 7.533], [4.395, 0.877, 6.622], [0.125, 0.099, 5.465], [2.744, 9.601, 5.672], [9.755, 3.81, 14.633], [4.247, 1.072, 13.452], [9.46, 7.758, 6.253], [2.894, 0.132, 13.808], [7.792, 2.586, 6.879], [8.871, 6.288, 6.032], [2.158, 3.084, 13.551], [0.606, 4.284, 18.243], [7.35, 9.685, 9.43], [8.246, 1.367, 5.89], [2.563, 9.037, 13.42], [8.867, 2.793, 8.091], [7.855, 3.209, 16.553], [2.251, 5.004, 8.964], [7.91, 5.144, 8.414], [10.174, 6.233, 12.302], [3.472, 9.816, 8.445], [0.11, 9.543, 9.924], [2.007, 2.42, 18.301], [0.796, 7.365, 18.444], [1.495, 9.392, 24.106], [7.618, 6.086, 17.348], [0.503, 9.506, 20.0], [8.88, 2.277, 12.746], [6.081, 4.763, 19.143], [6.738, 5.894, 24.109], [3.173, 9.358, 20.388], [4.73, 9.081, 18.198], [1.81, 7.642, 22.289], [9.553, 9.397, 24.056], [9.549, 5.902, 24.064], [0.495, 2.188, 19.678], [9.201, 0.151, 15.047], [5.59, 0.645, 23.678], [4.34, 4.152, 22.096], [8.182, 5.898, 22.587], [6.363, 7.229, 19.15], [4.495, 7.821, 19.96], [4.34, 0.645, 22.091], [7.066, 4.147, 22.293], [6.184, 3.412, 15.48], [7.065, 0.646, 22.293], [3.378, 5.862, 20.438], [4.296, 5.904, 24.054], [8.362, 6.102, 20.288], [3.198, 4.075, 18.336], [5.594, 4.146, 23.681], [4.593, 0.583, 19.987], [7.064, 7.646, 22.296], [4.458, 3.956, 20.01], [1.813, 0.645, 22.289], [9.592, 0.646, 22.103], [9.552, 2.396, 24.058], [6.739, 9.396, 24.109], [1.81, 4.148, 22.283], [2.928, 9.394, 22.573], [4.297, 9.397, 24.046], [9.738, 0.58, 19.97], [9.261, 9.525, 16.602], [0.347, 0.644, 23.684], [9.591, 4.148, 22.104], [5.59, 7.645, 23.682], [3.318, 0.848, 18.259], [0.348, 4.145, 23.685], [8.596, 0.741, 18.321], [0.345, 7.643, 23.687], [3.454, 7.035, 18.222], [1.494, 5.891, 24.107], [8.447, 9.462, 20.523], [1.495, 2.398, 24.1], [5.598, 2.466, 17.181], [3.157, 2.37, 20.406], [7.216, 2.419, 18.514], [2.93, 5.896, 22.576], [8.18, 9.396, 22.585], [4.297, 2.397, 24.045], [9.955, 4.001, 20.026], [6.739, 2.396, 24.105], [8.882, 8.297, 18.399], [5.729, 9.396, 20.522], [8.182, 2.396, 22.584], [9.972, 7.738, 19.96], [2.929, 2.397, 22.571], [5.704, 2.403, 20.087], [8.506, 2.368, 20.439], [9.592, 7.643, 22.103], [0.526, 5.766, 20.363], [1.932, 5.798, 18.847], [7.105, 9.26, 18.943], [4.339, 7.644, 22.093], [8.483, 4.267, 18.73], [2.803, 4.243, 15.38], [5.435, -0.036, 13.284], [2.108, 9.22, 18.238], [1.368, 6.012, 16.039], [6.059, 5.037, 11.162], [0.475, 10.308, 17.243], [9.477, 4.91, 16.629], [5.064, 4.987, 15.719], [4.736, 1.995, 14.713], [0.201, 1.496, 14.221], [9.919, 7.754, 15.69], [8.047, 9.864, 12.186], [8.575, 0.926, 10.807], [7.108, 9.331, 16.857], [7.168, 4.042, 13.754], [5.526, 7.124, 16.755], [1.717, 2.506, 16.367], [5.155, 0.252, 16.67], [6.688, 8.06, 13.55]]}, "notes_on_the_results": {"known_limit": "Where our DFT code holds a lanthanide's 4f shell in the core, it uses pslibrary's PAW files with an added f projector. That projector was set by agreement with VASP, so a repeat in VASP isn't wholly independent. "}, "run_times": ["melt and quench of 2 cells with the learned potential PET-MAD, 64 runs (164 atoms): 2,078 to 4,706 s each on 4 vCPUs (AMD EPYC, Intel Xeon).", "r²SCAN relaxation in our DFT code, 128 runs (164 atoms): 149 to 1,070 s each on 16 vCPUs (AMD EPYC, Intel Xeon).", "HSE06 single point in our DFT code, 4 runs (164 atoms): 526 to 915 s each on 16 vCPUs (AMD EPYC, Intel Xeon)."]}